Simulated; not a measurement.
{"formula": "Ag6Se2F", "space_group": "C2/m", "property": "plasma frequency and Fermi velocity", "method": {"name": "r²SCAN", "program": "The DFT code and BoltzTraP2 26.3.1", "known_error": "In our tests on 28 metals, its plasma frequencies missed the measured ones by 13% in the median and were mostly too high, most of all in the magnets Fe and FeSn, at 1.7 and 2.6 times the measured."}, "notes": ["BoltzTraP2 interpolated the bands from 352 irreducible k-points. The sums over the Fermi surface are at 300 K, without spin–orbit coupling. The plasma frequency is Drude's, unscreened. All electrons are taken to have one mean free path λ, which isn't calculated. Correlations that make electrons heavier are left out."], "structure": {"cell": {"a": 9.878, "b": 3.996, "c": 8.2, "beta": 96.25}, "sites": [["Ag", "4i", 0.0357, 0, 0.3213], ["Ag", "4i", 0.3585, 0, 0.4376], ["Ag", "4i", 0.371, 0, 0.0845], ["Se", "4i", 0.2777, 0, 0.7581], ["F", "2a", 0, 0, 0]], "relaxed_in": "r²SCAN", "starting_structure": "a calculated one from the Alexandria database"}, "values": {"plasma_frequency_eV": 2.3, "rms_fermi_velocity_1e5_m_per_s": 4.84, "resistivity_times_mean_free_path_1e-16_ohm_m2": 47.4, "lowest_plasma_frequency_eV": 1.63, "highest_plasma_frequency_eV": 2.77, "resistivity_times_mean_free_path_along_best_axis_1e-16_ohm_m2": 32.8, "resistivity_times_mean_free_path_along_worst_axis_1e-16_ohm_m2": 88.3}, "ground_state": {"method": "r²SCAN", "program": "dft", "energy_above_hull_meV_per_atom": 56, "magnetic_order": "none"}, "notes_on_the_results": {"notes": ["The plasma frequency is 2.77 eV along b, 2.36 at 2° from a and 1.63 at 2° from the normal to the ab plane, with a root mean square of 2.30. On their own k-mesh, these sums have 0.15 states per eV and atom at the Fermi level.", "The resistivity times λ is 32.8 × 10⁻¹⁶ Ω m² along b, 46.5 at 3° from the normal to the bc plane and 88.3 at 3° from c, with a harmonic mean of 47.4."]}, "run_times": {"this_property": ["r²SCAN single point with band energies, 3 runs (9 atoms, 288 k-points): from 10 s (bands at 134 k-points) to 16 s (bands at 352 k-points) on 16 vCPUs (AMD EPYC), summing to 41 s.", "BoltzTraP2, band interpolation and Boltzmann transport, 2 runs (9 atoms, 3 bands): 3 s (134 irreducible k-points) and 3 s (352 irreducible k-points) on 4 vCPUs (Intel Xeon).", "Together these used 11 vCPU-minutes."]}}